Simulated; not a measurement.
{"formula": "NaAuP2", "space_group": "C2/c", "property": "spin–orbit splittings at the band edges", "method": {"name": "r²SCAN with spin–orbit coupling", "program": "dft", "known_error": "In our tests on 11 semiconductors with no atom heavier than tellurium, r²SCAN's split-off energies were typically 5% under the measured ones (in Carrier and Wei, arXiv:cond-mat/0403409), while its gaps are usually too narrow, and its spin splittings have had only one test against measurement (Sakano et al., arXiv:1205.3005)."}, "notes": ["The bands, and so the gap, were made self-consistent with spin–orbit coupling, with no atom moved.", "The crystal has an inversion, which with time reversal keeps every level twofold, so no band's spins are split.", "Coordinates of k are in the reciprocal axes of the conventional cell."], "caution": "The crystal's structure or ground state is in some doubt; see the notes after the results.", "structure": {"cell": {"a": 6.222, "b": 10.813, "c": 5.684, "beta": 121.94}, "sites": [["Na", "4e", 0, 0.1832, 0.25], ["Au", "4e", 0, 0.9076, 0.25], ["P", "8f", 0.0525, 0.4055, 0.9681]], "relaxed_in": "r²SCAN", "starting_structure": "a calculated one from the Open Quantum Materials Database"}, "values": {"r²SCAN_gap_without_the_coupling_eV": 0.29, "r²SCAN_gap_with_the_coupling_eV": 0.33, "valence_top_at": "zone-boundary point k = (0.5, 0.5, 0)", "conduction_bottom_at": "near k = (0.77, 0, −0.46)", "valence_spin_splitting_meV": 0, "valence_spin_splitting_coefficient_α_eV_Å": 0, "conduction_spin_splitting_meV": 0, "conduction_spin_splitting_coefficient_α_eV_Å": 0}, "ground_state": {"method": "r²SCAN", "program": "dft", "energy_above_hull_meV_per_atom": 0, "magnetic_order": "none"}, "notes_on_the_results": {"notes": ["Without the coupling, neither edge is a threefold level that lies clear of the other bands, so no split-off energy is given.", "The remaining notes are on the crystal's structure and ground state.", "The crystal's relaxation began in space group Cc with 8 atoms in the primitive cell, and ended within 0.03 Å of the higher symmetry of space group C2/c.", "In r²SCAN, a gap as narrow as this crystal's is often half the real one, or less."]}, "run_times": {"this_property": ["r²SCAN+SOC single point with band energies (8 atoms, 96 k-points, with a search for the band edges over many further k-points): 13 s on 16 vCPUs (Intel Xeon)."]}}